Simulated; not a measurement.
{"formula": "Sr2Sc2O5", "space_group": "P4/mmm", "property": "dielectric response", "method": {"name": "r²SCAN perturbation theory, at 0 K", "program": "dft"}, "notes": ["The indices and the reflectance, at normal incidence, hold well below the gap and above the vibrations, and the polarisability is by Clausius and Mossotti's relation. A single permittivity is a mean over directions, and the single index and the reflectance follow from the mean electronic permittivity. The principal indices are listed lowest first, and the birefringence is their spread.", "Tensors have x along a and y in the plane of a and b, and a Born tensor is that of the atom at its site's listed position, with a row for each direction of the field. An element's sites are numbered in the structure's order.", "The listed frequencies are harmonic, at Γ and transverse, with each degenerate set given once, and a negative one is imaginary. Stability away from Γ wasn't calculated.", "The remaining notes are on the crystal's structure and ground state.", "The gap in r²SCAN is typically 20 to 30% too narrow, by our tests."], "values": {"static_permittivity": null, "electronic_permittivity": 3.93, "ionic_permittivity": null, "refractive_index": 1.98, "principal_refractive_indices": [1.951, 1.997, 1.997], "birefringence": 0.046, "reflectance_below_the_gap": 0.108, "electronic_polarisability_Å3_per_formula_unit": 15.3, "static_permittivity_tensor": null, "electronic_permittivity_tensor": [[3.99, 0, 0], [0, 3.99, 0], [0, 0, 3.81]], "born_charges_e": [{"site": "Sr1", "mean": 2.49}, {"site": "Sr2", "mean": 2.45, "tensor": [[2.2, 0, 0], [0, 2.2, 0], [0, 0, 2.96]]}, {"site": "Sc", "mean": 3.73, "tensor": [[4.18, 0, 0], [0, 4.18, 0], [0, 0, 2.83]]}, {"site": "O1", "mean": -2.26, "tensor": [[-1.63, 0, 0], [0, -1.63, 0], [0, 0, -3.52]]}, {"site": "O2", "mean": -2.54, "tensor": [[-3.69, 0, 0], [0, -2.02, 0], [0, 0, -1.9]]}], "infrared_active_frequencies_cm-1": [-30, 50, 163, 195, 222, 304, 323, 516, 777], "permittivity_that_each_adds": null, "other_optical_frequencies_cm-1": [83, 149, 226, 282, 305, 492, 511], "highest_polar_longitudinal_frequency_cm-1": 843}, "structure": {"cell": {"a": 4.071, "c": 7.832}, "sites": [["Sr", "1a", 0, 0, 0], ["Sr", "1b", 0, 0, 0.5], ["Sc", "2h", 0.5, 0.5, 0.2496], ["O", "1c", 0.5, 0.5, 0], ["O", "4i", 0, 0.5, 0.2913]], "relaxed_in": "r²SCAN", "starting_structure": "a calculated one from the Alexandria database"}, "ground_state": {"method": "r²SCAN", "program": "dft", "energy_above_hull_meV_per_atom": 89, "magnetic_order": "none"}, "notes_on_the_results": {"notes": ["The static permittivity is too unsure to count as a result. A vibration at Γ is imaginary, at 30i cm⁻¹, so in r²SCAN the crystal would distort, unless zero-point motion or heat holds it. The ions' response holds only at a minimum. Moving the atoms along the vibration at 30i cm⁻¹ would lower the space group to P4mm. From the electrons and the real vibrations alone, the static permittivity would be 52.5 in the plane of a and b and 8.40 along c, with a mean of 37.8. That leaves out a polar vibration that came out imaginary or at zero, so a real crystal's value may be far higher for a field along that vibration's dipole.", "The lowest optical vibration's kinetic energy is 61% Sr and 31% O, and the highest one's 89% O and 10% Sc.", "By site, the lowest vibration's kinetic energy is 61% Sr1 and 30% O2.", "The structure's symmetry forbids piezoelectricity."], "on_the_method": {"known_error": "In our tests against measurements, in r²SCAN, electronic permittivities under 5, in transition metals' compounds, were typically 10% off (4 crystals)."}}, "run_times": {"this_property": ["r²SCAN DFPT Γ-point phonons, permittivity and Born charges with their ground state (9 atoms, 128 k-points, further k-points of its own for the field's response): 15 s on 16 vCPUs (AMD EPYC)."]}}